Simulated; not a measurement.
{"material": "amorphous SiO₂/largely crystalline HfO₂ with an oxide layer of 75% Ga and 25% Sm", "family": "dipole layers between amorphous silica and largely crystalline hafnia", "design": {"dopant": "Ga", "codopant": "Sm", "share": 25}, "added_cations_1e14_per_cm2": {"Ga": 5.44, "Sm": 1.81}, "method": "Learned potentials made this structure. NEP89 quenched the two films, and PET-MAD relaxed them, and then, with every mass set to 25 u, melted the middle of the stack at 5000 K, held it at 3200 K for 4.5 ps, cooled it to 1400 K in 9 ps and then to 100 K, and relaxed it. r²SCAN in our DFT code at 500 eV (PAW, Γ point, dipole correction) then relaxed it for up to 12 steps, towards 0.12 eV/Å. Atoms tagged 0 stayed where the potentials put them, and those tagged 2 moved as one body. The undoped stacks' and crystalline oxides' values were calculated beforehand in our DFT code, with the same PAW files. A threshold shift is the vacuum step of a blank, which is the same stack with a layer of HfO₂, less this stack's. The learned potential is poor for open 4f shells, so it melted Y in place of Sm, and only the DFT relaxation tells the two apart. There Sm is trivalent, with its 4f electrons held in the core, so their levels are left out of the gap.", "check_against_measurements": "This method missed its check: for six elements, differences between mean shifts were 0.32 V off, where 0.25 was allowed and predicting no change gives 0.44. That supports a large change's direction, and not its size. The other quantities are unchecked. No measured shift was compared for Ga. No measured shift was compared for Sm.", "limits": "There is no silicon channel, gate metal or fixed charge, and the layer was put at the interface by hand. The potentials have no explicit long-range electrostatics. PET-MAD's energies favour large dipoles more than r²SCAN's do, so it probably exaggerates differences between layers. The slab's free faces can set its gap. The melt's height is fixed by an assumed volume for each oxide, which the added thickness mostly repeats.", "note": "This is one small glass. Its step scatters from glass to glass by 0.6 to 1.2 V, depending on the layer, so only the mean of many is a prediction. A state's shares are as our DFT code divides it among the atoms, and another division would give other shares.", "caution": "Some of these results are doubtful; see the notes after them.", "zero_of_the_shifts": "The blank only adds HfO₂ to HfO₂, which should shift nothing, yet its vacuum step lies 0.26 ± 0.05 V from that of the stack with no layer, for an unknown cause. So the zero of these shifts is unsure by about that much, and those from the blank were mostly more negative than the measured ones. This layer's mean shift is negative from the blank and positive from the stack with no layer, so the calculation doesn't show which way it moves a threshold.", "threshold_shift_of_all_cells_V": {"mean": -0.118, "standard_error": 0.086, "cells": 127, "mean_from_the_stack_with_no_layer": 0.145}, "r2SCAN": {"vacuum_step_hafnia_less_silica_eV": -1.719, "slab_gap_eV": 4.077, "highest_filled_state_shares": {"O": 0.94, "Si": 0.01, "Hf": 0.04, "Ga": 0.01, "Sm": 0.01}, "lowest_empty_state_shares": {"O": 0.52, "Si": 0.02, "Hf": 0.32, "Ga": 0.13, "Sm": 0.01}, "threshold_shift_V": -0.284, "largest_force_left_eV_per_angstrom": 0.04, "dopants": {"Ga": {"effective_coordination_number": 4.23, "oxygen_bond_angstrom": 1.871, "share_of_its_oxygens_on_Si": 0.45, "share_of_its_oxygens_on_Hf": 0.55}, "Sm": {"effective_coordination_number": 6.13, "oxygen_bond_angstrom": 2.376, "share_of_its_oxygens_on_Si": 0.67, "share_of_its_oxygens_on_Hf": 0.33}}, "Si_O_Si_bridges": 39, "oxygens_on_one_Si": 19, "O_O_bonds": 0}, "structure_from_the_learned_potentials": {"cell_angstrom": [10.5, 10.5, 30.0], "elements": "O O Si O Si Si Si O O O O Si O O O O O O O Si O Si O Si O Si Si O O Si O Si O O O O O Si O O Si O Si Si O O Si O O O O Si Si O O O Si O Si O O O O O O O O Si O Si Si O Hf O O Hf O Hf O O Hf O Hf O O O O O Hf Hf O O Hf O O O O Hf O O Hf O O O O O O O Hf Hf O O O O Hf O Hf O Hf Hf O O Hf Hf Hf O O Hf O O Hf O Hf O O O O Hf O Hf O O O O Ga O Sm O O O Sm Ga O O O O Ga O Ga O O Ga O Ga", "tags": "01110001101101101001010101101101101111000100010111111011000110001001110122111111122221211221121121211211112212212122222112221121222221112211212111111111111111111111", "positions_angstrom": [[1.367, 3.552, 9.464], [8.299, 2.166, 12.824], [6.958, 4.747, 9.971], [3.968, 4.503, 12.363], [2.68, 0.043, 7.669], [1.785, 3.06, 7.968], [7.221, 2.867, 6.352], [0.152, 9.331, 14.552], [8.83, 9.096, 11.378], [1.906, 1.447, 7.901], [6.536, 10.36, 11.819], [1.94, 5.727, 15.563], [5.672, 4.278, 9.056], [4.842, 9.046, 20.895], [5.625, 5.832, 13.91], [3.459, 10.0, 9.015], [3.061, 6.858, 12.978], [0.466, 3.497, 7.042], [2.461, 7.602, 8.994], [1.174, 10.135, 13.592], [6.526, 1.433, 5.951], [3.246, 8.501, 20.596], [8.234, 2.994, 7.705], [7.806, 10.227, 10.848], [9.153, 5.465, 6.975], [5.551, 4.861, 12.647], [5.848, 10.104, 13.273], [6.089, 9.77, 7.185], [8.679, 1.057, 10.572], [3.608, 8.35, 12.716], [8.081, 5.749, 9.293], [10.448, 9.092, 11.283], [2.255, 2.476, 11.852], [5.876, 3.805, 6.565], [2.568, 9.352, 13.411], [0.337, 7.724, 12.083], [6.27, 5.423, 11.313], [1.263, 3.456, 11.076], [10.291, 7.312, 8.288], [7.688, 7.738, 7.763], [4.943, 3.433, 7.876], [4.78, 0.759, 13.59], [8.811, 6.591, 8.096], [9.366, 3.856, 6.822], [3.839, 0.305, 6.521], [3.713, 8.502, 11.128], [5.399, 0.698, 6.918], [1.512, 5.002, 11.648], [10.214, 3.121, 11.361], [5.95, 3.332, 13.124], [1.456, 7.347, 17.773], [7.437, 3.073, 13.813], [8.762, 2.482, 11.297], [5.242, 8.067, 8.975], [7.732, 3.471, 10.56], [8.089, 4.54, 13.926], [3.756, 8.474, 9.546], [8.5, 3.417, 5.433], [6.584, 8.789, 8.353], [5.076, 8.654, 13.295], [7.208, 2.293, 15.221], [1.533, 9.385, 7.372], [3.312, 3.668, 7.666], [7.314, 9.8, 9.402], [7.004, 10.052, 14.398], [0.505, 9.265, 9.765], [5.182, 1.82, 8.108], [1.396, 1.445, 15.944], [2.219, 4.731, 14.228], [2.618, 5.35, 12.744], [1.046, 8.33, 8.551], [0.525, 10.368, 12.133], [8.504, 9.676, 23.033], [5.006, 0.612, 24.56], [2.976, 6.979, 20.127], [1.555, 0.251, 19.092], [0.063, 6.319, 19.829], [6.906, 0.344, 16.174], [8.679, 9.578, 20.9], [6.797, 9.595, 19.225], [10.258, 2.832, 20.379], [10.252, 5.544, 22.751], [1.5, 4.425, 23.037], [3.254, 0.288, 22.748], [3.252, 5.536, 22.742], [7.818, 1.569, 17.713], [10.254, 0.294, 22.74], [4.947, 3.996, 20.952], [1.832, 5.86, 18.916], [6.754, 7.012, 24.133], [1.502, 0.61, 24.561], [5.13, 4.014, 16.391], [6.989, 8.003, 17.586], [1.5, 3.052, 24.511], [1.554, 4.188, 20.794], [8.881, 7.323, 14.888], [4.999, 3.054, 24.515], [8.524, 5.667, 19.335], [3.252, 3.01, 22.555], [0.95, 6.882, 15.062], [6.709, 2.975, 20.513], [8.501, 5.864, 24.567], [3.37, 6.268, 16.065], [3.224, 1.523, 18.709], [10.342, 9.39, 18.901], [1.566, 1.623, 20.637], [10.253, 8.267, 22.554], [6.753, 8.265, 22.55], [8.671, 0.226, 19.082], [10.254, 7.014, 24.139], [5.003, 5.863, 24.556], [8.816, 7.095, 17.834], [10.254, 3.018, 22.553], [8.55, 4.256, 20.944], [3.254, 7.009, 24.13], [3.253, 8.262, 22.546], [10.255, 1.76, 24.135], [6.755, 0.293, 22.743], [6.754, 1.758, 24.138], [4.944, 0.099, 18.772], [5.429, 1.493, 20.125], [8.504, 0.611, 24.561], [1.503, 9.676, 23.032], [3.254, 1.759, 24.139], [10.16, 8.142, 20.52], [10.355, 1.411, 18.886], [8.503, 8.306, 24.506], [3.185, 2.978, 20.383], [5.002, 8.304, 24.504], [8.505, 3.052, 24.508], [5.003, 4.421, 23.036], [6.754, 5.54, 22.745], [8.504, 4.428, 23.038], [1.649, 9.225, 20.881], [8.309, 9.627, 17.04], [3.16, 4.11, 18.642], [1.506, 8.304, 24.505], [5.005, 9.675, 23.032], [5.365, 1.626, 17.269], [6.919, 3.268, 17.094], [1.505, 5.863, 24.562], [8.4, 1.75, 20.434], [6.748, 3.014, 22.557], [6.998, 4.167, 18.876], [6.794, 8.202, 20.613], [9.993, 4.087, 18.768], [10.423, 8.385, 16.722], [1.545, 1.036, 14.33], [2.777, 2.351, 15.934], [5.608, 9.525, 17.001], [3.467, 2.367, 13.59], [4.999, 5.722, 15.628], [0.058, 2.318, 16.073], [8.504, 4.504, 16.558], [1.23, 4.881, 16.769], [1.402, 0.175, 16.959], [3.825, 2.882, 17.343], [6.543, 6.507, 16.264], [8.0, 5.811, 15.226], [6.498, 6.965, 19.197], [8.404, 7.089, 20.762], [10.293, 7.606, 13.796], [3.273, 9.46, 19.125], [10.214, 3.829, 16.957]]}, "structure_after_r2SCAN": {"cell_angstrom": [10.5, 10.5, 30.0], "elements": "O O Si O Si Si Si O O O O Si O O O O O O O Si O Si O Si O Si Si O O Si O Si O O O O O Si O O Si O Si Si O O Si O O O O Si Si O O O Si O Si O O O O O O O O Si O Si Si O Hf O O Hf O Hf O O Hf O Hf O O O O O Hf Hf O O Hf O O O O Hf O O Hf O O O O O O O Hf Hf O O O O Hf O Hf O Hf Hf O O Hf Hf Hf O O Hf O O Hf O Hf O O O O Hf O Hf O O O O Ga O Sm O O O Sm Ga O O O O Ga O Ga O O Ga O Ga", "tags": "01110001101101101001010101101101101111000100010111111011000110001001110122111111122221211221121121211211112212212122222112221121222221112211212111111111111111111111", "positions_angstrom": [[1.367, 3.552, 9.464], [8.324, 2.266, 12.836], [6.964, 4.756, 9.964], [4.038, 4.645, 12.283], [2.68, 0.043, 7.669], [1.785, 3.06, 7.968], [7.221, 2.867, 6.352], [0.316, 9.438, 14.524], [8.867, 9.122, 11.378], [1.906, 1.447, 7.901], [6.603, 10.385, 11.874], [2.138, 5.83, 15.568], [5.672, 4.278, 9.056], [5.103, 9.304, 20.912], [5.659, 5.984, 13.877], [3.459, 10.0, 9.015], [3.063, 6.973, 12.982], [0.466, 3.497, 7.042], [2.461, 7.602, 8.994], [1.273, 10.281, 13.541], [6.526, 1.433, 5.951], [3.518, 8.704, 20.624], [8.234, 2.994, 7.705], [7.828, 10.239, 10.846], [9.153, 5.465, 6.975], [5.608, 4.995, 12.637], [5.988, 10.137, 13.363], [6.089, 9.77, 7.185], [8.689, 1.082, 10.587], [3.685, 8.439, 12.711], [8.081, 5.749, 9.293], [10.482, 9.152, 11.294], [2.31, 2.52, 11.83], [5.876, 3.805, 6.565], [2.682, 9.539, 13.306], [0.428, 7.809, 12.093], [6.335, 5.496, 11.292], [1.29, 3.49, 11.083], [10.291, 7.312, 8.288], [7.688, 7.738, 7.763], [4.943, 3.433, 7.876], [5.02, 0.842, 13.782], [8.811, 6.591, 8.096], [9.366, 3.856, 6.822], [3.839, 0.305, 6.521], [3.802, 8.522, 11.121], [5.399, 0.698, 6.918], [1.542, 5.033, 11.678], [10.236, 3.155, 11.356], [5.999, 3.471, 13.162], [1.733, 7.479, 17.84], [7.502, 3.203, 13.828], [8.782, 2.516, 11.296], [5.242, 8.067, 8.975], [7.729, 3.48, 10.557], [8.131, 4.674, 13.955], [3.756, 8.474, 9.546], [8.5, 3.417, 5.433], [6.584, 8.789, 8.353], [5.136, 8.73, 13.337], [7.347, 2.424, 15.245], [1.533, 9.385, 7.372], [3.312, 3.668, 7.666], [7.314, 9.8, 9.402], [7.167, 10.04, 14.471], [0.505, 9.265, 9.765], [5.182, 1.82, 8.108], [1.584, 1.566, 15.957], [2.376, 4.821, 14.235], [2.68, 5.444, 12.726], [1.046, 8.33, 8.551], [0.548, 10.463, 12.109], [8.804, 9.91, 23.066], [5.306, 0.845, 24.593], [3.254, 7.176, 20.177], [1.82, 0.454, 19.133], [0.332, 6.527, 19.898], [7.094, 0.488, 16.184], [8.987, 9.818, 20.944], [7.075, 9.814, 19.299], [10.551, 3.043, 20.422], [10.551, 5.778, 22.784], [1.799, 4.659, 23.07], [3.554, 0.522, 22.781], [3.552, 5.769, 22.775], [8.037, 1.744, 17.737], [10.554, 0.527, 22.773], [5.241, 4.248, 20.987], [2.108, 6.017, 18.986], [7.053, 7.245, 24.166], [1.801, 0.844, 24.594], [5.345, 4.17, 16.411], [7.215, 8.152, 17.606], [1.799, 3.286, 24.544], [1.857, 4.4, 20.821], [9.048, 7.445, 14.906], [5.298, 3.287, 24.548], [8.811, 5.86, 19.379], [3.551, 3.243, 22.588], [1.118, 6.963, 15.077], [6.981, 3.198, 20.548], [8.8, 6.098, 24.6], [3.558, 6.402, 16.047], [3.463, 1.693, 18.715], [10.6, 9.594, 18.94], [1.862, 1.831, 20.681], [10.552, 8.5, 22.587], [7.052, 8.499, 22.583], [8.934, 0.438, 19.103], [10.553, 7.248, 24.172], [5.302, 6.096, 24.589], [9.029, 7.246, 17.857], [10.554, 3.251, 22.586], [8.835, 4.479, 20.986], [3.553, 7.242, 24.163], [3.552, 8.495, 22.579], [10.554, 1.994, 24.168], [7.054, 0.526, 22.776], [7.053, 1.992, 24.171], [5.204, 0.276, 18.843], [5.623, 1.768, 20.166], [8.804, 0.844, 24.594], [1.802, 9.909, 23.065], [3.553, 1.992, 24.172], [10.442, 8.358, 20.558], [10.634, 1.625, 18.936], [8.802, 8.539, 24.54], [3.509, 3.163, 20.406], [5.302, 8.537, 24.537], [8.804, 3.286, 24.542], [5.302, 4.654, 23.069], [7.053, 5.774, 22.778], [8.803, 4.661, 23.072], [1.939, 9.442, 20.917], [8.514, 9.805, 17.082], [3.437, 4.271, 18.664], [1.805, 8.538, 24.538], [5.304, 9.908, 23.065], [5.601, 1.804, 17.321], [7.141, 3.43, 17.123], [1.805, 6.097, 24.595], [8.665, 1.979, 20.443], [7.048, 3.247, 22.591], [7.289, 4.357, 18.894], [7.07, 8.414, 20.644], [10.277, 4.295, 18.809], [10.682, 8.58, 16.743], [1.653, 1.152, 14.34], [2.967, 2.465, 15.95], [5.824, 9.702, 17.098], [3.634, 2.476, 13.578], [5.195, 5.869, 15.634], [0.255, 2.443, 16.134], [8.748, 4.627, 16.564], [1.476, 4.994, 16.802], [1.62, 0.308, 16.982], [4.047, 3.026, 17.338], [6.742, 6.656, 16.279], [8.21, 5.929, 15.268], [6.711, 7.183, 19.242], [8.673, 7.33, 20.77], [10.46, 7.7, 13.823], [3.532, 9.642, 19.146], [10.453, 3.974, 17.0]]}, "notes_on_the_results": {"known_limit": "Where our DFT code holds a lanthanide's 4f shell in the core, it uses pslibrary's PAW files with an added f projector. That projector was set by agreement with VASP, so a repeat in VASP isn't wholly independent. "}, "run_times": ["melt and quench of 2 cells with the learned potential PET-MAD, 64 runs (164 atoms): 2,119 to 5,181 s each on 4 vCPUs (AMD EPYC, Intel Xeon).", "r²SCAN relaxation in our DFT code, 128 runs (164 atoms): 123 to 855 s each on 16 vCPUs (AMD EPYC, Intel Xeon).", "HSE06 single point in our DFT code, 4 runs (164 atoms): 440 to 937 s each on 16 vCPUs (AMD EPYC, Intel Xeon)."]}